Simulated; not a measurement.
{"material": "amorphous Y₂O₃ on In₂AsP", "family": "amorphous insulators on silicon, germanium and other cubic channels", "design": {"channel": "In2AsP", "host": "Y", "guest": null, "share": 0.1, "nitrogen": 0}, "what": "one periodic stack of partly crystallised Y₂O₃ and In₂AsP(001), with two interfaces", "formula": "In48Y56As20O96P20", "method": "A stack is periodic, with two abrupt interfaces on In₂AsP(001), and has no native oxide, interlayer, hydrogen or fixed charge. Both of the channel's faces end in In. The insulator has just enough extra anions to take the electrons of the faces' cut bonds. The channel is an unstrained, ordered cell of eight atoms, and not a random alloy. The insulator was melted and quenched between the faces by the learned potential PET-MAD, with every mass set to 25 u, under restraints that keep the channel whole, its back bonds free of anions, the anions apart and the film unpolarised. Then r²SCAN relaxed it for up to about eight steps at one k-point, with the channel's inner planes held, and lined up the two sides by the potentials at their atoms. The insulator's edges are medians over 6 cells of the glass alone, which PET-MAD quenched and r²SCAN relaxed. They are from PBE0 with 1/ε∞ of exact exchange, in one snapshot of PET-MAD's zero-point and 300 K vibrations. The channel's edges are HSE06's at r²SCAN's lattice, with the valence edge raised as spin–orbit coupling raises r²SCAN's. The code is our DFT code, but for the channel's lattice and spin–orbit shift and the glass's ε∞, which are VASP's.", "check_against_measurements": {"summary": "This method failed its check, against internal photoemission from one group on 12 channels and photoemission from seven groups on silicon. Between channels, a change in the insulator's conduction edge over the channel's valence edge was 0.68 eV off (root mean square), where 0.5 was allowed and predicting no change gives 0.70. A change of insulator was 0.69 eV off for electrons, against 0.64, and 0.87 for holes, against 0.92. Without silica, both were about twice as far off as predicting no change. Against internal photoemission, the conduction edges of insulators other than silica lay 0.5 eV too low on silicon, on average, and 0.5 eV too high on germanium. Barriers for holes were 0.7 eV too high on average, and Al₂O₃'s and HfO₂'s on silicon 0.9 to 2.3 eV too high. Nine of the alloy channels weren't compared, SiGe among them. The channel's gap, which the barrier for electrons subtracts, is unchecked, as are the density, the permittivity and the bonds.", "properties": {}}, "caveats": ["The potential feels no long-range field, and it sets where the ions near the interface end up, and so the interface's dipole. Melting eight pairs again in r²SCAN moved their mean barriers by up to 0.7 eV, and the standard errors leave that out.", "A stack has a gap if r²SCAN gives it over 0.3 eV at its one k-point. The others are averaged in, and the mean is unsound if they are the majority.", "By our own rule, a cell is partly crystallised if its cations' strongest Bragg peak is over half a perfect crystal's. Glassy ones have 0.15 to 0.4 of it, and some lie between.", "The hybrid's gaps of these glasses can miss those of real films by about 2 eV either way. Silica's is 9.9 eV against a measured 8.9 (Afanas'ev and Stesmans, 2000)."], "this_stack": {"electron_barrier_ev": 2.318, "hole_barrier_ev": 2.402, "r2scan_gap_at_one_k_point_ev": 1.489}, "mean_of_all_stacks": {"electron_barrier_ev": 2.58, "hole_barrier_ev": 2.14, "percent_with_a_gap": 90.0}, "partly_crystallised": true, "strongest_bragg_peak_of_the_cations": 0.716, "mean_atom_of_the_channel_faces": {"bonds_to_insulator_anions": 2.5, "bonds_to_insulator_cations": 0.0, "bonds_along_the_face": 0.0, "share_with_under_four_bonds": 0.0}, "largest_force_left_ev_angstrom": 0.083, "quench_ps": 13.8, "structure_from_learned_potential": {"lattice_angstrom": [[12.012, 0.0, 0.0], [0.0, 12.012, 0.0], [0.0, 0.0, 32.82]], "sites_fractional": [["In", 0.0222, 0.9853, 0.4634], ["In", 0.262, 0.2491, 0.4719], ["In", 0.9934, 0.5206, 0.4622], ["In", 0.2693, 0.7486, 0.4621], ["In", 0.492, 0.9963, 0.4592], ["In", 0.7595, 0.2441, 0.4518], ["In", 0.5111, 0.4738, 0.4583], ["In", 0.7482, 0.7785, 0.4615], ["P", 0.1261, 0.382, 0.4203], ["As", 0.371, 0.1319, 0.4146], ["P", 0.1372, 0.866, 0.4141], ["As", 0.3885, 0.6173, 0.414], ["P", 0.6325, 0.3665, 0.4093], ["As", 0.8949, 0.1139, 0.4132], ["P", 0.622, 0.8834, 0.4124], ["As", 0.8616, 0.6352, 0.4153], ["In", 0.011, 0.256, 0.3688], ["In", 0.2466, 0.0009, 0.3674], ["In", 0.0059, 0.7518, 0.3676], ["In", 0.2457, 0.5, 0.3687], ["In", 0.5017, 0.2467, 0.3656], ["In", 0.7506, 0.0042, 0.3666], ["In", 0.505, 0.7503, 0.3666], ["In", 0.746, 0.502, 0.3657], ["P", 0.125, 0.125, 0.3202], ["As", 0.375, 0.375, 0.3202], ["P", 0.125, 0.625, 0.3202], ["As", 0.375, 0.875, 0.3202], ["P", 0.625, 0.125, 0.3202], ["As", 0.875, 0.375, 0.3202], ["P", 0.625, 0.625, 0.3202], ["As", 0.875, 0.875, 0.3202], ["In", 0.004, 0.0, 0.2745], ["In", 0.246, 0.25, 0.2745], ["In", 0.004, 0.5, 0.2745], ["In", 0.246, 0.75, 0.2745], ["In", 0.504, 0.0, 0.2745], ["In", 0.746, 0.25, 0.2745], ["In", 0.504, 0.5, 0.2745], ["In", 0.746, 0.75, 0.2745], ["P", 0.125, 0.375, 0.2287], ["As", 0.375, 0.125, 0.2287], ["P", 0.125, 0.875, 0.2287], ["As", 0.375, 0.625, 0.2287], ["P", 0.625, 0.375, 0.2287], ["As", 0.875, 0.125, 0.2287], ["P", 0.625, 0.875, 0.2287], ["As", 0.875, 0.625, 0.2287], ["In", 0.004, 0.25, 0.183], ["In", 0.246, 0.0, 0.183], ["In", 0.004, 0.75, 0.183], ["In", 0.246, 0.5, 0.183], ["In", 0.504, 0.25, 0.183], ["In", 0.746, 0.0, 0.183], ["In", 0.504, 0.75, 0.183], ["In", 0.746, 0.5, 0.183], ["P", 0.125, 0.125, 0.1372], ["As", 0.375, 0.375, 0.1372], ["P", 0.125, 0.625, 0.1372], ["As", 0.375, 0.875, 0.1372], ["P", 0.625, 0.125, 0.1372], ["As", 0.875, 0.375, 0.1372], ["P", 0.625, 0.625, 0.1372], ["As", 0.875, 0.875, 0.1372], ["In", 0.0071, 0.9992, 0.0928], ["In", 0.2442, 0.2496, 0.0914], ["In", 0.0028, 0.5008, 0.0918], ["In", 0.249, 0.7489, 0.0938], ["In", 0.5061, 0.0019, 0.0888], ["In", 0.7404, 0.254, 0.09], ["In", 0.5077, 0.5013, 0.0899], ["In", 0.7467, 0.7486, 0.0895], ["P", 0.1289, 0.3821, 0.0447], ["As", 0.3726, 0.1328, 0.0432], ["P", 0.1355, 0.8778, 0.0472], ["As", 0.3911, 0.6487, 0.047], ["P", 0.6271, 0.3816, 0.0419], ["As", 0.8844, 0.1287, 0.0474], ["P", 0.6339, 0.8783, 0.0415], ["As", 0.8705, 0.6135, 0.0435], ["In", 0.9908, 0.2727, 0.0019], ["In", 0.2774, 0.9756, 0.9996], ["In", 0.0157, 0.7416, 0.0086], ["In", 0.2628, 0.5146, 0.008], ["In", 0.48, 0.2824, 0.997], ["In", 0.7496, 0.0187, 0.9997], ["In", 0.5094, 0.7657, 0.9899], ["In", 0.7543, 0.4937, 0.9864], ["O", 0.4404, 0.7092, 0.8205], ["Y", 0.2481, 0.0263, 0.754], ["Y", 0.5426, 0.7808, 0.7669], ["O", 0.9148, 0.6525, 0.7651], ["O", 0.9171, 0.8784, 0.7965], ["O", 0.4575, 0.6618, 0.5903], ["Y", 0.0306, 0.5485, 0.928], ["Y", 0.7865, 0.9942, 0.764], ["O", 0.6613, 0.42, 0.8279], ["O", 0.6677, 0.6953, 0.6591], ["O", 0.6716, 0.086, 0.578], ["O", 0.6379, 0.6467, 0.9723], ["O", 0.1962, 0.974, 0.8199], ["Y", 0.5405, 0.4992, 0.5747], ["Y", 0.0044, 0.0048, 0.945], ["Y", 0.213, 0.3247, 0.8106], ["Y", 0.011, 0.026, 0.687], ["Y", 0.7776, 0.452, 0.5311], ["Y", 0.5189, 0.0415, 0.8161], ["O", 0.0564, 0.3169, 0.7057], ["O", 0.865, 0.5782, 0.8407], ["O", 0.4458, 0.2091, 0.9417], ["O", 0.9387, 0.3476, 0.5736], ["O", 0.5428, 0.99, 0.5206], ["Y", 0.0371, 0.7857, 0.7566], ["Y", 0.7512, 0.9785, 0.8767], ["O", 0.0748, 0.4326, 0.78], ["Y", 0.5099, 0.7828, 0.88], ["Y", 0.0158, 0.024, 0.8199], ["O", 0.8661, 0.1156, 0.722], ["O", 0.1421, 0.6291, 0.9764], ["O", 0.8749, 0.697, 0.6404], ["O", 0.437, 0.9221, 0.6599], ["O", 0.6266, 0.8933, 0.8304], ["Y", 0.0112, 0.006, 0.5809], ["O", 0.187, 0.9378, 0.9445], ["O", 0.8315, 0.3016, 0.8793], ["Y", 0.7977, 0.7368, 0.8154], ["O", 0.0026, 0.4935, 0.645], ["Y", 0.5053, 0.5316, 0.8283], ["O", 0.3553, 0.1614, 0.5196], ["Y", 0.5426, 0.1864, 0.5404], ["Y", 0.7569, 0.484, 0.8805], ["O", 0.3302, 0.8791, 0.5718], ["O", 0.8234, 0.0481, 0.9391], ["Y", 0.4892, 0.8165, 0.5394], ["O", 0.8797, 0.8836, 0.4835], ["O", 0.4411, 0.3433, 0.5788], ["Y", 0.7913, 0.2102, 0.5975], ["O", 0.9466, 0.8555, 0.7014], ["O", 0.1208, 0.1213, 0.4878], ["O", 0.9324, 0.5684, 0.5242], ["Y", 0.5047, 0.2954, 0.6417], ["O", 0.0627, 0.0587, 0.7543], ["O", 0.0482, 0.0499, 0.8846], ["Y", 0.5579, 0.0225, 0.6273], ["Y", 0.7483, 0.7484, 0.5941], ["O", 0.1448, 0.6948, 0.8013], ["O", 0.0509, 0.2145, 0.8207], ["Y", 0.2754, 0.9685, 0.631], ["Y", 0.2783, 0.2523, 0.5754], ["O", 0.6795, 0.7931, 0.5203], ["Y", 0.2505, 0.5075, 0.5062], ["O", 0.6315, 0.1679, 0.6596], ["O", 0.4285, 0.0519, 0.8765], ["Y", 0.7745, 0.7501, 0.9362], ["Y", 0.7569, 0.5032, 0.6456], ["O", 0.6791, 0.3212, 0.5639], ["O", 0.2537, 0.2224, 0.866], ["O", 0.66, 0.4112, 0.9367], ["O", 0.0769, 0.7015, 0.5818], ["O", 0.2183, 0.5215, 0.5701], ["O", 0.2604, 0.7541, 0.6464], ["O", 0.3751, 0.3911, 0.4836], ["O", 0.0911, 0.9113, 0.5226], ["O", 0.4116, 0.9351, 0.7805], ["Y", 0.0434, 0.7509, 0.6468], ["O", 0.6356, 0.137, 0.9787], ["Y", 0.232, 0.2511, 0.6922], ["O", 0.341, 0.6721, 0.5165], ["O", 0.923, 0.8353, 0.9668], ["O", 0.4451, 0.4442, 0.8823], ["O", 0.7103, 0.8355, 0.7467], ["O", 0.5108, 0.2256, 0.8189], ["Y", 0.2463, 0.029, 0.8806], ["O", 0.3671, 0.8861, 0.4842], ["O", 0.4161, 0.6953, 0.9356], ["O", 0.0387, 0.1869, 0.9503], ["Y", 0.282, 0.8063, 0.8129], ["O", 0.4216, 0.9157, 0.9722], ["O", 0.8306, 0.079, 0.825], ["O", 0.73, 0.5659, 0.5818], ["O", 0.6477, 0.6349, 0.7875], ["O", 0.1831, 0.2921, 0.6304], ["O", 0.0866, 0.9243, 0.6354], ["Y", 0.7134, 0.2369, 0.8235], ["O", 0.4268, 0.1331, 0.6076], ["Y", 0.9999, 0.2493, 0.5166], ["O", 0.2151, 0.8467, 0.7434], ["O", 0.6073, 0.6229, 0.882], ["Y", 0.523, 0.0434, 0.9355], ["Y", 0.0151, 0.2543, 0.8847], ["Y", 0.2743, 0.7107, 0.7086], ["Y", 0.8018, 0.7258, 0.7027], ["Y", 0.9891, 0.7613, 0.5255], ["O", 0.8782, 0.8684, 0.5697], ["O", 0.4013, 0.3018, 0.6946], ["Y", 0.0012, 0.3075, 0.6406], ["O", 0.5856, 0.4542, 0.6371], ["O", 0.6194, 0.3694, 0.7376], ["O", 0.6697, 0.1471, 0.4915], ["O", 0.8659, 0.3565, 0.9714], ["O", 0.4515, 0.7112, 0.7156], ["Y", 0.7281, 0.2363, 0.7107], ["O", 0.9502, 0.1249, 0.6316], ["Y", 0.0424, 0.5643, 0.8269], ["O", 0.3957, 0.4347, 0.979], ["O", 0.8175, 0.5345, 0.7085], ["O", 0.1894, 0.079, 0.5803], ["O", 0.8943, 0.1152, 0.5443], ["Y", 0.4281, 0.2622, 0.8786], ["Y", 0.9825, 0.2411, 0.7604], ["O", 0.6091, 0.5022, 0.509], ["Y", 0.0023, 0.508, 0.7165], ["O", 0.2771, 0.2151, 0.7622], ["O", 0.6262, 0.8827, 0.9218], ["O", 0.8497, 0.5801, 0.9342], ["O", 0.5955, 0.8536, 0.5991], ["O", 0.6482, 0.1372, 0.8846], ["O", 0.1664, 0.333, 0.5236], ["Y", 0.459, 0.3059, 0.7592], ["O", 0.1226, 0.6386, 0.4848], ["O", 0.1116, 0.6642, 0.8915], ["Y", 0.7449, 0.9881, 0.5273], ["O", 0.8756, 0.3529, 0.4838], ["Y", 0.7374, 0.4822, 0.7676], ["O", 0.3718, 0.4244, 0.7966], ["Y", 0.2575, 0.0003, 0.5246], ["Y", 0.5085, 0.5285, 0.9352], ["Y", 0.2381, 0.754, 0.9262], ["O", 0.0969, 0.6577, 0.7055], ["Y", 0.7419, 0.2377, 0.9348], ["O", 0.065, 0.4291, 0.8795], ["Y", 0.2721, 0.6964, 0.5808], ["Y", 0.4992, 0.7511, 0.6485], ["O", 0.3178, 0.8426, 0.8772], ["O", 0.6517, 0.1165, 0.7689], ["Y", 0.0405, 0.5169, 0.5798], ["O", 0.2104, 0.0711, 0.6878], ["O", 0.8228, 0.3144, 0.7713], ["O", 0.821, 0.811, 0.8775], ["O", 0.813, 0.3233, 0.6558]]}, "structure_after_r2scan": {"lattice_angstrom": [[12.012, 0.0, 0.0], [0.0, 12.012, 0.0], [0.0, 0.0, 32.82]], "sites_fractional": [["In", 0.0116, 0.9751, 0.4637], ["In", 0.2485, 0.2418, 0.4712], ["In", 0.9875, 0.5132, 0.4613], ["In", 0.2585, 0.7415, 0.4623], ["In", 0.4804, 0.9906, 0.459], ["In", 0.7492, 0.234, 0.4509], ["In", 0.5005, 0.4662, 0.4571], ["In", 0.7378, 0.7728, 0.4606], ["P", 0.1194, 0.3773, 0.4191], ["As", 0.3644, 0.1288, 0.4142], ["P", 0.131, 0.8615, 0.4137], ["As", 0.3837, 0.6153, 0.414], ["P", 0.6267, 0.3617, 0.4086], ["As", 0.8892, 0.1078, 0.4129], ["P", 0.6145, 0.881, 0.4118], ["As", 0.8559, 0.6309, 0.4152], ["In", 0.0058, 0.2512, 0.369], ["In", 0.2426, 0.9969, 0.3678], ["In", 0.0009, 0.7475, 0.368], ["In", 0.2425, 0.4968, 0.3692], ["In", 0.4968, 0.2418, 0.3656], ["In", 0.7459, 0.0002, 0.3668], ["In", 0.5012, 0.7464, 0.3666], ["In", 0.7425, 0.4978, 0.3661], ["P", 0.125, 0.125, 0.3202], ["As", 0.375, 0.375, 0.3202], ["P", 0.125, 0.625, 0.3202], ["As", 0.375, 0.875, 0.3202], ["P", 0.625, 0.125, 0.3202], ["As", 0.875, 0.375, 0.3202], ["P", 0.625, 0.625, 0.3202], ["As", 0.875, 0.875, 0.3202], ["In", 0.004, 0.0, 0.2745], ["In", 0.246, 0.25, 0.2745], ["In", 0.004, 0.5, 0.2745], ["In", 0.246, 0.75, 0.2745], ["In", 0.504, 0.0, 0.2745], ["In", 0.746, 0.25, 0.2745], ["In", 0.504, 0.5, 0.2745], ["In", 0.746, 0.75, 0.2745], ["P", 0.125, 0.375, 0.2287], ["As", 0.375, 0.125, 0.2287], ["P", 0.125, 0.875, 0.2287], ["As", 0.375, 0.625, 0.2287], ["P", 0.625, 0.375, 0.2287], ["As", 0.875, 0.125, 0.2287], ["P", 0.625, 0.875, 0.2287], ["As", 0.875, 0.625, 0.2287], ["In", 0.004, 0.25, 0.183], ["In", 0.246, 0.0, 0.183], ["In", 0.004, 0.75, 0.183], ["In", 0.246, 0.5, 0.183], ["In", 0.504, 0.25, 0.183], ["In", 0.746, 0.0, 0.183], ["In", 0.504, 0.75, 0.183], ["In", 0.746, 0.5, 0.183], ["P", 0.125, 0.125, 0.1372], ["As", 0.375, 0.375, 0.1372], ["P", 0.125, 0.625, 0.1372], ["As", 0.375, 0.875, 0.1372], ["P", 0.625, 0.125, 0.1372], ["As", 0.875, 0.375, 0.1372], ["P", 0.625, 0.625, 0.1372], ["As", 0.875, 0.875, 0.1372], ["In", 0.0069, 0.9974, 0.0921], ["In", 0.2433, 0.2511, 0.0911], ["In", 0.0027, 0.5017, 0.0914], ["In", 0.2494, 0.7481, 0.0927], ["In", 0.5049, 0.002, 0.0892], ["In", 0.7404, 0.2544, 0.0892], ["In", 0.5052, 0.5024, 0.0887], ["In", 0.748, 0.7482, 0.0893], ["P", 0.128, 0.3833, 0.0433], ["As", 0.3736, 0.1339, 0.0433], ["P", 0.1325, 0.8736, 0.0456], ["As", 0.3873, 0.6473, 0.044], ["P", 0.6248, 0.3818, 0.0409], ["As", 0.8835, 0.1266, 0.0465], ["P", 0.6314, 0.8779, 0.0412], ["As", 0.871, 0.6139, 0.0427], ["In", 0.9891, 0.2732, 0.001], ["In", 0.2726, 0.9812, 0.0008], ["In", 0.02, 0.732, 0.0045], ["In", 0.2582, 0.5143, 0.0033], ["In", 0.4797, 0.2793, 0.9952], ["In", 0.7413, 0.0225, 0.9996], ["In", 0.5132, 0.7652, 0.9883], ["In", 0.7584, 0.4901, 0.9861], ["O", 0.4277, 0.6961, 0.823], ["Y", 0.2354, 0.0049, 0.7543], ["Y", 0.5218, 0.7768, 0.7674], ["O", 0.9089, 0.626, 0.7703], ["O", 0.9011, 0.8608, 0.7958], ["O", 0.4453, 0.6547, 0.5897], ["Y", 0.031, 0.5855, 0.9088], ["Y", 0.7717, 0.9818, 0.763], ["O", 0.668, 0.4179, 0.8268], ["O", 0.6447, 0.6925, 0.6564], ["O", 0.6595, 0.0756, 0.5766], ["O", 0.6397, 0.6432, 0.9711], ["O", 0.1799, 0.945, 0.8208], ["Y", 0.5298, 0.4939, 0.5738], ["Y", 0.0009, 0.0056, 0.9447], ["Y", 0.2032, 0.3121, 0.8079], ["Y", 0.9987, 0.0112, 0.6875], ["Y", 0.7646, 0.441, 0.5294], ["Y", 0.5076, 0.0369, 0.8152], ["O", 0.0404, 0.2967, 0.7022], ["O", 0.8936, 0.5886, 0.8533], ["O", 0.4367, 0.2075, 0.9402], ["O", 0.9255, 0.333, 0.5722], ["O", 0.5278, 0.9837, 0.5202], ["Y", 0.0182, 0.7743, 0.7532], ["Y", 0.7419, 0.9737, 0.8772], ["O", 0.0661, 0.4082, 0.7721], ["Y", 0.5147, 0.7756, 0.8787], ["Y", 0.0022, 0.0127, 0.8203], ["O", 0.8516, 0.1014, 0.7207], ["O", 0.1403, 0.6323, 0.9672], ["O", 0.8519, 0.6824, 0.6395], ["O", 0.4194, 0.9206, 0.6586], ["O", 0.6133, 0.8893, 0.8317], ["Y", 0.996, 0.9934, 0.5807], ["O", 0.1866, 0.9514, 0.9438], ["O", 0.8339, 0.2979, 0.8788], ["Y", 0.7946, 0.7197, 0.8196], ["O", 0.9813, 0.4779, 0.6419], ["Y", 0.5038, 0.5223, 0.8281], ["O", 0.3406, 0.1543, 0.5186], ["Y", 0.5288, 0.1779, 0.5403], ["Y", 0.762, 0.4783, 0.8815], ["O", 0.314, 0.8685, 0.5721], ["O", 0.8177, 0.0421, 0.939], ["Y", 0.4736, 0.8087, 0.5393], ["O", 0.8684, 0.8756, 0.4831], ["O", 0.4256, 0.3436, 0.5778], ["Y", 0.7757, 0.1992, 0.5974], ["O", 0.9213, 0.8422, 0.701], ["O", 0.11, 0.1121, 0.4873], ["O", 0.9247, 0.5544, 0.5224], ["Y", 0.4934, 0.2904, 0.6403], ["O", 0.0466, 0.0457, 0.7554], ["O", 0.0421, 0.0484, 0.8838], ["Y", 0.5436, 0.0158, 0.6259], ["Y", 0.727, 0.7402, 0.593], ["O", 0.1493, 0.6707, 0.7872], ["O", 0.041, 0.2052, 0.8193], ["Y", 0.2536, 0.9501, 0.6325], ["Y", 0.268, 0.245, 0.5748], ["O", 0.6655, 0.7868, 0.5191], ["Y", 0.2429, 0.4999, 0.5062], ["O", 0.6215, 0.1617, 0.6569], ["O", 0.4175, 0.0626, 0.8748], ["Y", 0.7752, 0.7456, 0.9382], ["Y", 0.7529, 0.4934, 0.6424], ["O", 0.6662, 0.3101, 0.5623], ["O", 0.2359, 0.22, 0.8659], ["O", 0.6631, 0.4089, 0.9348], ["O", 0.0624, 0.686, 0.5816], ["O", 0.2087, 0.511, 0.5699], ["O", 0.2557, 0.7382, 0.6473], ["O", 0.3633, 0.3835, 0.481], ["O", 0.079, 0.8991, 0.5222], ["O", 0.4006, 0.9307, 0.7791], ["Y", 0.02, 0.7355, 0.6455], ["O", 0.6254, 0.1351, 0.9764], ["Y", 0.219, 0.2374, 0.6914], ["O", 0.3304, 0.6649, 0.5166], ["O", 0.9348, 0.8256, 0.9609], ["O", 0.4483, 0.4393, 0.882], ["O", 0.6809, 0.8372, 0.7412], ["O", 0.5066, 0.2234, 0.8187], ["Y", 0.2377, 0.025, 0.8792], ["O", 0.3544, 0.8804, 0.4838], ["O", 0.4258, 0.6906, 0.9345], ["O", 0.0333, 0.1895, 0.9484], ["Y", 0.2543, 0.7706, 0.8285], ["O", 0.4052, 0.9046, 0.9702], ["O", 0.82, 0.0682, 0.8237], ["O", 0.7193, 0.5579, 0.5793], ["O", 0.643, 0.6304, 0.7859], ["O", 0.1722, 0.2829, 0.6295], ["O", 0.0681, 0.9079, 0.6351], ["Y", 0.7059, 0.23, 0.8229], ["O", 0.4254, 0.1344, 0.6024], ["Y", 0.9862, 0.2377, 0.5161], ["O", 0.1766, 0.8482, 0.7298], ["O", 0.6156, 0.6155, 0.8791], ["Y", 0.5114, 0.041, 0.9337], ["Y", 0.0238, 0.2557, 0.8836], ["Y", 0.2511, 0.6977, 0.7122], ["Y", 0.7717, 0.7195, 0.7005], ["Y", 0.9744, 0.7503, 0.5261], ["O", 0.8662, 0.8533, 0.5697], ["O", 0.3879, 0.2913, 0.693], ["Y", 0.9899, 0.2885, 0.6378], ["O", 0.5801, 0.4449, 0.6352], ["O", 0.6038, 0.3575, 0.7351], ["O", 0.6569, 0.1351, 0.4894], ["O", 0.8509, 0.3414, 0.9744], ["O", 0.4297, 0.7078, 0.7167], ["Y", 0.7175, 0.2245, 0.709], ["O", 0.9352, 0.1098, 0.6308], ["Y", 0.0349, 0.5455, 0.8123], ["O", 0.3942, 0.433, 0.9768], ["O", 0.8023, 0.5312, 0.7064], ["O", 0.175, 0.0679, 0.581], ["O", 0.8811, 0.1026, 0.543], ["Y", 0.4148, 0.26, 0.8773], ["Y", 0.9705, 0.2272, 0.7589], ["O", 0.5972, 0.4927, 0.508], ["Y", 0.9839, 0.4885, 0.7105], ["O", 0.2675, 0.1989, 0.7612], ["O", 0.6191, 0.88, 0.9236], ["O", 0.8545, 0.577, 0.9357], ["O", 0.5761, 0.8481, 0.5975], ["O", 0.6433, 0.1319, 0.8836], ["O", 0.1517, 0.3268, 0.523], ["Y", 0.4467, 0.2918, 0.7577], ["O", 0.1152, 0.6294, 0.4835], ["O", 0.1534, 0.699, 0.8813], ["Y", 0.7295, 0.9806, 0.5257], ["O", 0.8637, 0.3413, 0.483], ["Y", 0.7194, 0.4709, 0.763], ["O", 0.364, 0.4093, 0.7969], ["Y", 0.2444, 0.9916, 0.5254], ["Y", 0.5122, 0.5228, 0.9351], ["Y", 0.26, 0.771, 0.9326], ["O", 0.0726, 0.642, 0.7021], ["Y", 0.7421, 0.2324, 0.9338], ["O", 0.072, 0.4379, 0.8714], ["Y", 0.2592, 0.6851, 0.5815], ["Y", 0.4737, 0.7471, 0.6489], ["O", 0.3346, 0.852, 0.8811], ["O", 0.6411, 0.1093, 0.7687], ["Y", 0.031, 0.5001, 0.5774], ["O", 0.1925, 0.0609, 0.6867], ["O", 0.8125, 0.3084, 0.7672], ["O", 0.8107, 0.8058, 0.8784], ["O", 0.8035, 0.3128, 0.6551]]}, "definitions": "The barrier for holes is the channel's valence edge less the insulator's, and that for electrons is the insulator's conduction edge less the channel's. By our own rule, the glass's valence edge passes over one filled level for every 20 anions, which in oxides usually puts it 0.2 to 0.7 eV under the highest, and with nitrogen can put it further. Its conduction edge passes over up to as many empty levels that are spread over fewer than ten atoms.", "run_times": ["r²SCAN and HSE06 on the channel's crystal in our DFT code (8 atoms): 118 s on 16 vCPUs (AMD EPYC).", "melt, quench and vibrations of the glass with PET-MAD, 6 runs (100 atoms): 794 to 1,457 s each on 4 vCPUs (AMD EPYC, Intel Xeon).", "r²SCAN relaxation of the glass in our DFT code, 6 runs (100 atoms): 71 to 793 s each on 16 vCPUs (AMD EPYC, Intel Xeon).", "levels of the glass in our DFT code, once with HSE06 and twice with dielectric-dependent PBE0, 6 runs (100 atoms): 268 to 374 s each on 16 vCPUs (AMD EPYC, Intel Xeon).", "melt and quench of the insulator on the channel with PET-MAD, 10 runs (240 atoms): 604 to 1,366 s each on 16 vCPUs (AMD EPYC, Intel Xeon).", "r²SCAN relaxation of the stack in our DFT code, 10 runs (240 atoms): 256 to 524 s each on 16 vCPUs (AMD EPYC, Intel Xeon)."]}